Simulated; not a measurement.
{"material": "amorphous Ta₀.₈Sc₀.₂O₁.₉₇N₀.₂₂ on 4H-SiC", "family": "amorphous insulators on GaN and silicon carbide", "design": {"channel": "4H-SiC", "host": "Ta", "guest": "Sc", "share": 0.2, "nitrogen": 0.1}, "what": "one cell of amorphous Ta₀.₈Sc₀.₂O₁.₉₇N₀.₂₂", "formula": "Sc6Ta25N7O61", "method": "Quenched from the melt with the learned potential PET-MAD, which also gave the vibrations, and relaxed with its cell in r²SCAN (our DFT code). The gap with vibrations is from one snapshot, so its difference from the gap at rest is noisy. A gap is at Γ. It passes over one filled level for every 20 anions, and up to as many empty ones that are spread over fewer than ten atoms. The optical permittivity is from r²SCAN in VASP.", "check_against_measurements": {"summary": "Barriers for holes were compared with 18 photoemission values from three groups, mostly of simple oxides on GaN. A change of insulator within one group's values was 0.63 eV off, against 1.03 eV for predicting no change, but among the metal oxides alone it was hardly better than predicting no change. Barriers for electrons failed the same check (1.6 eV off, no better than no change), and oxynitrides, the interface's own dipole and the other properties are unchecked.", "properties": {"barrier for holes": {"bar": "missed, with an error in a change of 0.63 eV, where 0.5 was allowed and predicting no change gives 1.03", "least_change_taken_as_resolved": "0.65 eV"}}, "failed": {"barrier for electrons": "an error in a change of 1.63 eV, against a bar of 0.50 and 1.60 for predicting no change"}}, "known_limit": "Against 12 measured cases on GaN and SiC, ten of this method's conduction edges were within about 0.8 eV, as often high as low. MgO's was about 3 eV too low, and that of an oxide of Al and Ti 1.5 eV too high. So a change in the barrier for electrons between insulators was no better than predicting none.", "caveats": ["By our own rule, a cell is partly crystallised if its cations' strongest Bragg peak is over half a perfect crystal's. Glassy ones have 0.15 to 0.4 of it, and some lie between.", "The hybrid's gaps of these glasses can miss those of real films by about 2 eV either way. Silica's is 9.9 eV against a measured 8.9 (Afanas'ev and Stesmans, 2000), and MgO's barriers on GaN are 2.3 eV for holes and 0.1 for electrons, against a measured 1.2 and 2.8 (Supardan and colleagues, 2019)."], "quench_ps": 13.8, "partly_crystallised": false, "density_g_cm3": 6.472, "optical_permittivity_zz": 4.097, "gap_ev": {"r2scan": 3.406, "hse06": 4.333, "dielectric_dependent_pbe0": 5.045, "dielectric_dependent_pbe0_with_vibrations": 4.874}, "cations": {"Sc": {"anions_around": 5.833, "median_bond_angstrom": 2.122}, "Ta": {"anions_around": 5.32, "median_bond_angstrom": 1.959}}, "largest_force_left_ev_angstrom": 0.054, "structure_from_learned_potential": {"lattice_angstrom": [[11.46, 0.0, 0.0], [0.0, 11.46, 0.0], [0.0, 0.0, 11.46]], "sites_fractional": [["O", 0.2763, 0.9079, 0.0609], ["Ta", 0.2253, 0.9818, 0.7488], ["Ta", 0.4694, 0.0046, 0.5464], ["O", 0.9482, 0.6278, 0.5395], ["O", 0.1126, 0.911, 0.6113], ["O", 0.5856, 0.0627, 0.6335], ["O", 0.8763, 0.0711, 0.9563], ["Sc", 0.2778, 0.503, 0.5548], ["O", 0.0131, 0.1823, 0.4926], ["O", 0.5851, 0.4501, 0.4219], ["Ta", 0.4147, 0.6109, 0.2689], ["O", 0.8931, 0.5131, 0.9462], ["O", 0.6715, 0.9401, 0.8356], ["O", 0.7132, 0.2018, 0.8302], ["N", 0.0573, 0.0598, 0.1218], ["Ta", 0.8876, 0.0678, 0.1323], ["O", 0.2973, 0.1428, 0.1064], ["O", 0.7141, 0.1082, 0.0959], ["Ta", 0.0662, 0.7526, 0.5877], ["O", 0.0985, 0.2788, 0.2147], ["O", 0.5279, 0.2601, 0.193], ["Ta", 0.8458, 0.5554, 0.1058], ["O", 0.2869, 0.7147, 0.2286], ["O", 0.0771, 0.7573, 0.4093], ["Ta", 0.3929, 0.0163, 0.0273], ["O", 0.4625, 0.463, 0.2286], ["O", 0.4785, 0.0226, 0.1767], ["N", 0.9038, 0.3855, 0.374], ["Ta", 0.8385, 0.2251, 0.4148], ["O", 0.5857, 0.3119, 0.6258], ["Ta", 0.936, 0.8239, 0.2952], ["Ta", 0.2132, 0.8233, 0.3269], ["O", 0.051, 0.375, 0.6534], ["O", 0.0835, 0.9725, 0.8762], ["O", 0.7288, 0.4627, 0.1817], ["O", 0.6458, 0.7949, 0.1637], ["O", 0.6821, 0.994, 0.3053], ["Ta", 0.6474, 0.8357, 0.3252], ["O", 0.3464, 0.5845, 0.4144], ["O", 0.7173, 0.6337, 0.9927], ["O", 0.5319, 0.8835, 0.4421], ["Ta", 0.1608, 0.2742, 0.5015], ["Sc", 0.957, 0.0189, 0.5524], ["O", 0.8908, 0.0866, 0.715], ["O", 0.126, 0.1189, 0.7225], ["Ta", 0.5973, 0.4646, 0.5929], ["Ta", 0.6798, 0.0846, 0.9306], ["O", 0.2241, 0.9818, 0.2932], ["Ta", 0.6155, 0.8127, 0.7437], ["O", 0.0768, 0.8208, 0.2047], ["O", 0.0164, 0.7227, 0.7491], ["Ta", 0.1454, 0.6863, 0.8383], ["O", 0.9604, 0.9543, 0.3822], ["O", 0.4553, 0.5531, 0.6049], ["Ta", 0.5698, 0.7393, 0.0274], ["O", 0.8875, 0.1648, 0.2615], ["O", 0.8636, 0.9123, 0.1705], ["N", 0.1418, 0.4267, 0.4285], ["O", 0.3243, 0.0305, 0.6198], ["O", 0.5342, 0.6943, 0.3419], ["Ta", 0.9956, 0.1111, 0.8333], ["Ta", 0.022, 0.4235, 0.8077], ["O", 0.0929, 0.7298, 0.9805], ["Ta", 0.7677, 0.5818, 0.8291], ["N", 0.7846, 0.7713, 0.3911], ["Sc", 0.9124, 0.4491, 0.5531], ["O", 0.474, 0.8554, 0.6582], ["Ta", 0.5713, 0.1192, 0.273], ["Sc", 0.1111, 0.8942, 0.0421], ["O", 0.8692, 0.6885, 0.186], ["Sc", 0.4534, 0.7249, 0.5173], ["Ta", 0.612, 0.3813, 0.2743], ["Ta", 0.798, 0.7105, 0.5582], ["N", 0.7691, 0.723, 0.7418], ["O", 0.9031, 0.8404, 0.5825], ["O", 0.8098, 0.3082, 0.5672], ["O", 0.3218, 0.0341, 0.8677], ["Ta", 0.0409, 0.409, 0.2916], ["O", 0.2447, 0.8152, 0.7904], ["N", 0.6828, 0.2451, 0.3469], ["Ta", 0.1812, 0.129, 0.216], ["O", 0.4621, 0.6493, 0.0971], ["N", 0.1504, 0.5169, 0.8395], ["O", 0.2825, 0.3321, 0.5915], ["O", 0.3133, 0.8187, 0.4543], ["Sc", 0.7171, 0.1845, 0.6528], ["O", 0.7984, 0.0919, 0.5092], ["O", 0.8858, 0.4989, 0.7363], ["O", 0.6483, 0.5, 0.7616], ["O", 0.9939, 0.5013, 0.1612], ["O", 0.7488, 0.5415, 0.5525], ["O", 0.4797, 0.105, 0.4109], ["O", 0.1916, 0.6487, 0.6136], ["O", 0.523, 0.1082, 0.9524], ["O", 0.6285, 0.7358, 0.5796], ["O", 0.2259, 0.1919, 0.3779], ["O", 0.555, 0.7134, 0.8531], ["O", 0.0131, 0.2718, 0.8801], ["O", 0.4971, 0.8798, 0.9976]]}, "structure_after_r2scan": {"lattice_angstrom": [[11.535, -0.022, -0.03], [-0.022, 11.567, -0.212], [-0.03, -0.212, 11.286]], "sites_fractional": [["O", 0.2782, 0.9035, 0.0652], ["Ta", 0.223, 0.9838, 0.7509], ["Ta", 0.4705, 0.0046, 0.5536], ["O", 0.9472, 0.6299, 0.5292], ["O", 0.1114, 0.9116, 0.6102], ["O", 0.5868, 0.0632, 0.6441], ["O", 0.8773, 0.079, 0.9584], ["Sc", 0.281, 0.5064, 0.5531], ["O", 0.0053, 0.1803, 0.4974], ["O", 0.5844, 0.4467, 0.4175], ["Ta", 0.416, 0.6073, 0.2606], ["O", 0.8945, 0.5095, 0.9429], ["O", 0.6761, 0.939, 0.8418], ["O", 0.7086, 0.205, 0.837], ["N", 0.0581, 0.0564, 0.1269], ["Ta", 0.8897, 0.064, 0.1328], ["O", 0.3005, 0.1365, 0.1187], ["O", 0.7143, 0.1043, 0.1015], ["Ta", 0.0649, 0.7546, 0.5829], ["O", 0.1031, 0.2767, 0.2164], ["O", 0.5209, 0.2513, 0.1989], ["Ta", 0.8445, 0.5491, 0.1052], ["O", 0.284, 0.7042, 0.2231], ["O", 0.0772, 0.7581, 0.403], ["Ta", 0.3936, 0.0119, 0.0332], ["O", 0.466, 0.4611, 0.2178], ["O", 0.4831, 0.0153, 0.1813], ["N", 0.9127, 0.3783, 0.3767], ["Ta", 0.8398, 0.2238, 0.4197], ["O", 0.5781, 0.3137, 0.6232], ["Ta", 0.936, 0.8239, 0.288], ["Ta", 0.2137, 0.8194, 0.3208], ["O", 0.0396, 0.3706, 0.6502], ["O", 0.0831, 0.978, 0.8754], ["O", 0.7289, 0.4555, 0.1759], ["O", 0.6465, 0.7989, 0.1597], ["O", 0.6845, 0.9934, 0.3105], ["Ta", 0.6456, 0.8377, 0.3249], ["O", 0.3524, 0.5833, 0.4108], ["O", 0.7214, 0.6339, 0.9922], ["O", 0.5275, 0.8847, 0.4408], ["Ta", 0.1501, 0.2834, 0.5152], ["Sc", 0.9538, 0.0207, 0.5546], ["O", 0.8915, 0.0929, 0.7188], ["O", 0.1262, 0.1213, 0.7235], ["Ta", 0.598, 0.464, 0.5907], ["Ta", 0.6789, 0.0861, 0.9338], ["O", 0.2243, 0.9787, 0.2979], ["Ta", 0.618, 0.8137, 0.7423], ["O", 0.0777, 0.821, 0.1994], ["O", 0.0177, 0.725, 0.7456], ["Ta", 0.15, 0.6865, 0.8279], ["O", 0.9562, 0.9532, 0.3827], ["O", 0.4608, 0.5547, 0.6041], ["Ta", 0.5703, 0.7385, 0.0225], ["O", 0.89, 0.161, 0.266], ["O", 0.8661, 0.9075, 0.1619], ["N", 0.1476, 0.4283, 0.4311], ["O", 0.3252, 0.03, 0.6245], ["O", 0.5346, 0.6944, 0.3353], ["Ta", 0.9979, 0.1179, 0.8367], ["Ta", 0.0176, 0.4269, 0.811], ["O", 0.0967, 0.7314, 0.9722], ["Ta", 0.7708, 0.5883, 0.826], ["N", 0.7834, 0.7748, 0.3878], ["Sc", 0.9066, 0.4553, 0.5523], ["O", 0.4756, 0.8564, 0.6585], ["Ta", 0.574, 0.1173, 0.2805], ["Sc", 0.1142, 0.8949, 0.0372], ["O", 0.8691, 0.6836, 0.1882], ["Sc", 0.4546, 0.7259, 0.5117], ["Ta", 0.6108, 0.3759, 0.2678], ["Ta", 0.7983, 0.7127, 0.5519], ["N", 0.7702, 0.7265, 0.7387], ["O", 0.9051, 0.8401, 0.5828], ["O", 0.8007, 0.3162, 0.5686], ["O", 0.3179, 0.0353, 0.8751], ["Ta", 0.0455, 0.4075, 0.2921], ["O", 0.2447, 0.8198, 0.7875], ["N", 0.6874, 0.2459, 0.3418], ["Ta", 0.1823, 0.1248, 0.2266], ["O", 0.4658, 0.6472, 0.0905], ["N", 0.1476, 0.5178, 0.8341], ["O", 0.2751, 0.3408, 0.6021], ["O", 0.3114, 0.8134, 0.4521], ["Sc", 0.7098, 0.1926, 0.6564], ["O", 0.7941, 0.0961, 0.5139], ["O", 0.891, 0.5102, 0.7329], ["O", 0.6549, 0.4997, 0.7593], ["O", 0.9889, 0.4947, 0.1628], ["O", 0.747, 0.5456, 0.5472], ["O", 0.4849, 0.1059, 0.4205], ["O", 0.1905, 0.651, 0.6149], ["O", 0.5227, 0.1014, 0.957], ["O", 0.6303, 0.7411, 0.5735], ["O", 0.2145, 0.191, 0.3911], ["O", 0.5605, 0.709, 0.8454], ["O", 0.0147, 0.2784, 0.8843], ["O", 0.4915, 0.8732, 0.9931]]}, "run_times": ["r²SCAN and HSE06 on the channel's crystal in our DFT code (8 atoms): 8 s on 16 vCPUs (Intel Xeon).", "melt, quench and vibrations of the glass with PET-MAD, 6 runs (99 atoms): 688 to 2,111 s each on 4 vCPUs (AMD EPYC, Intel Xeon).", "r²SCAN relaxation of the glass in our DFT code, 6 runs (99 atoms): 263 to 852 s each on 16 vCPUs (Intel Xeon).", "levels of the glass in our DFT code, once with HSE06 and twice with dielectric-dependent PBE0, 6 runs (99 atoms): 327 to 573 s each on 16 vCPUs (Intel Xeon).", "melt and quench of the insulator on the channel with PET-MAD, 10 runs (275 atoms): 857 to 1,807 s each on 16 vCPUs (AMD EPYC, Intel Xeon).", "r²SCAN relaxation of the stack in our DFT code, 10 runs (371 atoms): 196 to 409 s each on 16 vCPUs (Intel Xeon)."]}